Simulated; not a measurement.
{"formula": "Mn3PdO8", "space_group": "R-3m", "property": "relaxed structure and formation energy", "method": {"name": "r²SCAN+U+rVV10 (U = 1.7 eV on Mn)", "program": "dft", "known_error": "On oxides and halides with a U in our tests, it missed measured formation enthalpies by 0.03 eV per atom and volumes by 2% on average. Its competing phases and elements may have used any of our builds. Put on one zero, their energies agreed within 0.13 meV per atom in nine of ten, but about one magnetic run in fifty ended in another state."}, "notes": ["A learned potential took the relaxation's first steps, and DFT finished it. No distortion of lower symmetry was looked for, except any that an order of spins or orbitals brings, so the crystal may be unstable against one.", "The hull is built from a list of measured and predicted phases of these elements, in the same method. Most of those were relaxed by a learned potential and then loosely by DFT, which in a few left the potential's cell as it was.", "The energies of the metals with a U, and of O₂, F₂ and Cl₂, each have a shift that is fitted to measured formation enthalpies.", "A label such as O1 counts that element's sites, in the structure's order.", "The formation energy is relative to Mn's fitted energy, fcc Pd (ferromagnetic in r²SCAN+rVV10, unlike the real metal; the moments lower that metal by about 10 meV per Pd atom) and O₂'s fitted energy.", "Our list of phases has no other structure of this formula, so none was compared.", "In our tests on oxides, the gap in r²SCAN with a U missed measured ones by 0.5 eV on average, and was about as often too wide as too narrow.", "r²SCAN+U+rVV10 can choose the wrong magnetic order, or give one to a crystal that really has none."], "caution": "Some of these results are doubtful; see the notes after them.", "structure": {"cell": {"a": 5.818, "c": 13.163}, "sites": [["Mn", "9d", 0.5, 0, 0.5], ["Pd", "3b", 0, 0, 0.5], ["O", "6c", 0, 0, 0.2384], ["O", "18h", 0.1604, 0.8396, 0.0937]], "relaxed_in": "r²SCAN+U+rVV10 (U = 1.7 eV on Mn)", "before_relaxation": {"source": "a calculated one, made by putting other elements into a structure from the Materials Project or the Crystallography Open Database and relaxing it with the learned potential PET-OMat", "space_group": "R-3m", "cell": {"a": 5.929, "c": 13.896}, "sites": [["Mn", "9d", 0.5, 0, 0.5], ["Pd", "3b", 0, 0, 0.5], ["O", "6c", 0, 0, 0.2354], ["O", "18h", 0.1612, 0.8388, 0.0971]]}}, "values": {"formation_energy_eV_per_atom": -1.441, "energy_above_hull_meV_per_atom": 81, "band_gap_eV": 1.8, "gap_is_direct": true, "least_direct_gap_eV": 1.8, "density_g_per_cm3": 5.15, "volume_Å3_per_atom": 10.72, "magnetic_order": "ferromagnetic", "kind_of_order_is_decided_in_this_method": false, "net_moment_μB_per_formula_unit": 9.0, "dimensions_of_bonding": 2, "is_polar": false, "nearest_neighbours_Å": {"Mn–O": 1.91, "Pd–O": 1.99}, "neighbours": {"Mn": "6 O (4 at 1.91 and 2 at 1.93 Å) [MnO₆ octahedron, angles 81 to 99°]", "Pd": "6 O at 1.99 Å [PdO₆ octahedron, angles 81 to 99°]", "O1": "3 Mn at 1.93 Å", "O2": "2 Mn at 1.91 Å and 1 Pd at 1.99 Å"}, "shortest_distances_of_other_pairs_Å": {"Mn–Mn": 2.91, "Mn–Pd": 2.91}, "lowest_mixture_of_other_formulas": [{"formula": "MnO2", "space_group": "P4_2/mnm", "share_of_atoms": 0.75, "formation_energy_eV_per_atom": -1.849, "structure_is_from": "the Materials Project"}, {"formula": "PdO2", "space_group": "Pnnm", "share_of_atoms": 0.25, "formation_energy_eV_per_atom": -0.541, "structure_is_by_analogy": true}], "energy_above_that_mixture_meV_per_atom": 81}, "notes_on_the_results": {"notes": ["Another state ties with parallel spins, which are shown by convention.", "Through its 6 O, Mn shares edges with 4 Mn and 2 Pd. Through its 6 O, Pd shares edges with 6 Mn.", "The strongest bonds, judged by their lengths, form layers, and the shortest contact between those is O–O at 2.95 Å.", "The magnetic order is undecided, since the lowest states are too close to rank with confidence.", "The gap depends on the order: in r²SCAN+U+rVV10 and on the same k-points, another state, with opposed spins and no net moment, has a gap that is 0.13 eV wider.", "Occupations of the d shells' natural orbitals, out of 1 for each spin, with U = 1.7 eV on Mn: Mn, majority 0.99 × 3, 0.53, 0.51 and minority 0.33, 0.31, 0.11, 0.10 × 2.", "The band gap is direct, at a point near k = (0, 0.41, 1.06). Both edges of the gap belong to the majority spin. The conduction bands are as low at the zone-boundary point k = (0, 0.5, 1), to within 0.01 eV. Here k is in the reciprocal axes of the conventional cell."]}, "run_times": {"relaxation_and_ground_state": ["r²SCAN+U+rVV10 single point, 11 runs: from 5 s (12 atoms, 4×4×4 k-mesh, spin-polarised) to 56 s (24 atoms, 32 k-points, spin-polarised, light settings) on 4 vCPUs, summing to 3.3 min.", "r²SCAN+U+rVV10 relaxation, 4 runs (spin-polarised): from 11 s (12 atoms, 7×7×7 k-mesh, 2 steps) to 14 s (24 atoms, 200 k-points, 3 steps) on 16 vCPUs (AMD EPYC), summing to 53 s.", "r²SCAN+U+rVV10 single point with band energies, 4 runs (12 atoms, 400 k-points, spin-polarised): from 13 s (bands at 7 k-points) to 44 s (bands at 61 k-points) on 4 vCPUs, summing to 2.0 min.", "Together these used 35 vCPU-minutes."]}}